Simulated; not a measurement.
{"formula": "Cs5PtO2Se", "space_group": "P4/mmm", "property": "Bader charges", "method": {"name": "r²SCAN+rVV10, with Bader's analysis of the density", "program": "our DFT code", "known_error": "In our tests on over 100 crystals, our DFT code's and VASP's mean charges of an element differed by 0.01 e in the median, and by about 0.3 e at most, in perchlorates, where our DFT code's match a calculation with all the electrons."}, "notes": ["A Bader charge is not an oxidation state: in a salt it's usually smaller, and in an alloy it also counts how the atoms share the space.", "Our own script averages the atoms' charges, and gives any maximum of the density on a bond between two like atoms of a non-metal or metalloid to those atoms.", "The values leave out spin–orbit coupling.", "The remaining notes are on the crystal's structure and ground state.", "Without a U, the gap in r²SCAN+rVV10 of a compound with moments on an open d shell can be several times too narrow.", "The magnetic orders were compared without spin–orbit coupling, which is strong on Pt, and can change which is lowest.", "r²SCAN+rVV10 can choose the wrong magnetic order, or give one to a crystal that really has none."], "caution": "The crystal's structure or ground state is in some doubt; see the notes after the results.", "structure": {"cell": {"a": 5.826, "c": 9.57}, "sites": [["Cs", "1a", 0, 0, 0], ["Cs", "4i", 0, 0.5, 0.2656], ["Pt", "1b", 0, 0, 0.5], ["O", "2g", 0, 0, 0.2985], ["Se", "1c", 0.5, 0.5, 0]], "relaxed_in": "r²SCAN+rVV10", "starting_structure": "a calculated one from the Alexandria database"}, "values": {"mean_charges_e": {"Cs": 0.77, "Pt": -0.02, "O": -1.18, "Se": -1.48}, "mean_basin_volumes_Å3": {"Cs": 37.7, "Pt": 37.3, "O": 14.7, "Se": 53.0}}, "ground_state": {"method": "r²SCAN+rVV10", "program": "our DFT code", "energy_above_hull_meV_per_atom": 3, "magnetic_order": "antiferromagnetic"}, "notes_on_the_results": {"notes": ["The basins leave out 5% of the cell, where the density is under 0.001 electrons per bohr³.", "The remaining notes are on the crystal's structure and ground state.", "In its magnetic order, a distortion strains the crystal by up to 0.4% and shifts atoms by up to 0.05 Å, which is averaged out in the structure that is given."]}, "run_times": {"this_property": ["Our DFT code, r²SCAN+rVV10 single point with Bader charges (18 atoms, 192 k-points, spin-polarised): 1.8 min on 16 vCPUs (Intel Xeon)."]}}